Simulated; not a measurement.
{"formula": "Ti6O", "space_group": "P-31c", "property": "electron–phonon coupling and superconductivity", "method": {"name": "Harmonic phonons and their coupling to the electrons by linear response in r²SCAN, without spin–orbit coupling, and then the isotropic Eliashberg equations, with an assumed μ* of 0.13, the conventional value (arXiv:cond-mat/9604124), which we take at the phonons' root mean square energy", "program": "dft", "known_error": "In our tests on 39 superconductors it gave 0.3 to 5.5 times the measured transition temperature, and typically 1.3 times, on 20 its λ was typically 1.5 times the value inferred from experiment, and a few metals that hardly superconduct, or don't, got transitions of up to 12 K."}, "notes": ["The mesh of phonons stands for a supercell 14 Å wide. The electrons' smearing of 0.4 eV, with which the phonons were calculated, can hide a weak charge-density wave. For the sums over the Fermi surface, the phonons and their coupling were interpolated onto a much denser mesh.", "Our own script gets the gap at 0 K, which is Δ and not 2Δ, from the isotropic transition by Mitrović's fit, the coherence length from that gap, and the penetration depth from λ and the plasma energy, as means over directions for a crystal without defects."], "structure": {"cell": {"a": 5.103, "c": 9.444}, "sites": [["Ti", "12i", -0.005, 0.3316, 0.619], ["O", "2c", "1/3", "2/3", 0.25]], "relaxed_in": "r²SCAN", "starting_structure": "a measured one from the Crystallography Open Database"}, "values": {"electron_phonon_coupling_lambda": 0.48, "lambda_by_the_element_that_moves": {"Ti": 0.46, "O": 0.02}, "three_lowest_branches_share_of_lambda_percent": 29, "most_strongly_coupled_share_of_the_zone_that_gives_half_of_lambda_percent": 22, "superconducting_temperature_K": 0.91, "superconducting_temperature_at_other_mu_star_K": {"0.10": 1.7, "0.16": 0.43}, "superconducting_temperature_anisotropic_K": 1.6, "superconducting_temperature_by_mcmillans_formula_K": 1.1, "superconducting_temperature_by_allen_and_dynes_formula_K": 1.1, "superconducting_gap_meV": 0.14, "gap_spread_percent": 120, "london_penetration_depth_nm": 110, "coherence_length_nm": 230, "sommerfeld_coefficient_with_phonon_enhancement_mJ_per_K2_per_mol_of_formula_units": 14, "states_of_both_spins_at_fermi_level_per_eV_per_atom": 0.56, "plasma_energy_eV": 2.2, "root_mean_square_fermi_speed_1e6_m_per_s": 0.22, "coupling_weighted_logarithmic_mean_phonon_energy_meV": 16, "coupling_weighted_root_mean_square_phonon_energy_meV": 22, "lambda_times_mean_square_phonon_energy_meV2": 240, "phonon_energy_below_which_half_of_lambda_lies_meV": 18, "highest_phonon_energy_meV": 64}, "ground_state": {"method": "r²SCAN", "program": "dft", "energy_above_hull_meV_per_atom": 0, "magnetic_order": "none"}, "notes_on_the_results": {"notes": ["The anisotropic transition temperature is from equations that let the gap vary over the Fermi surface, and follow the density of states away from the Fermi level. At a quarter of that temperature, the middle 90% of the states at the Fermi level have gaps of 0.08 to 0.31 meV, a spread of 122% of their mean.", "With an eighth of the points on the mesh for the Fermi surface, λ comes out 2% higher, and the transition 0.1 K higher. The full mesh's density of states is within 3% of the converged one. The phonons' own mesh wasn't refined. At q = (0, 0, 0.5) and q = (0.5, 0, 0.5) in the reciprocal axes of the cell that is given, where a distortion would double the primitive cell, the phonons are merely interpolated, so an instability there could be missed."]}, "run_times": {"this_property": ["r²SCAN single point (14 atoms, 48 k-points): 6 s on 4 vCPUs (AMD EPYC).", "r²SCAN single point (14 atoms, 600 k-points): 11 s on 16 vCPUs (AMD EPYC).", "r²SCAN relaxation (14 atoms, 256 k-points, 2 steps): 7 s on 16 vCPUs (AMD EPYC).", "r²SCAN DFPT electron–phonon coupling with its ground state, Boltzmann resistivity and Eliashberg equations (14 atoms, 96 k-points, 12-point q-mesh, 2,592-point fine k- and q-mesh): 2.5 h on 60 vCPUs (Intel Xeon).", "Together these used 151 vCPU-hours."]}}